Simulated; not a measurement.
{"formula": "ZnNiRhO4", "space_group": "Imma", "property": "electric field gradients and quadrupole couplings", "method": {"name": "r²SCAN+U (U = 2.4 eV on Ni)", "program": "our DFT code", "known_error": "In our tests on 74 crystals, none a known magnet or with a U, 83 quadrupole couplings lay typically 10% from the measured ones, but small ones can be far off, and in four salts with nearly degenerate d orbitals Fe's Mössbauer splittings were mostly 1.6 to 3 times too large."}, "notes": ["The gradients are for atoms at rest. Vzz is the tensor's principal value of largest size. A coupling is the size of eQVzz/h, for the isotope's tabulated quadrupole moment Q (Stone, IAEA, INDC(NDS)-0833, 2021). A site's number counts its element's sites in the structure's order.", "The gradient at Ni is less sure than the known error says. In our repeats of gradients over 0.3 × 10²¹ V/m² that passed our other checks, our DFT code's and VASP's sizes differed by over a quarter at 17 of 48 sites of Ni and 12 of 44 of Ir, against 4% of all others.", "The gradients are those of the magnetic state, whose order, uneven filling of the orbitals or slight distortion can give a site a gradient or an asymmetry that the structure's symmetry forbids. Where it makes a site's atoms differ, the largest is given. An NQR line leaves out the hyperfine field of that order, which would split it.", "The remaining notes are on the crystal's structure and ground state.", "r²SCAN+U can choose the wrong magnetic order, or give one to a crystal that really has none."], "caution": "Some of these results are doubtful; see the notes after them.", "values": {"sites": {"Zn": {"Vzz_1e21_V_per_m2": 0.4, "asymmetry": 0.49, "Vzz_axis": "along a", "isotope": "67Zn", "quadrupole_coupling_size_MHz": 1.18, "highest_NQR_line_MHz": 0.339}, "Ni": {"Vzz_1e21_V_per_m2": 1.49, "asymmetry": 0.46, "isotope": "61Ni", "quadrupole_coupling_size_MHz": 5.85, "highest_NQR_line_MHz": 3.03}, "Rh": {"Vzz_1e21_V_per_m2": -6.61, "asymmetry": 0.26}, "O1": {"Vzz_1e21_V_per_m2": 3.04, "asymmetry": 0.33, "isotope": "17O", "quadrupole_coupling_size_MHz": 1.88, "highest_NQR_line_MHz": 0.553}, "O2": {"Vzz_1e21_V_per_m2": -5.08, "asymmetry": 0.07, "isotope": "17O", "quadrupole_coupling_size_MHz": 3.15, "highest_NQR_line_MHz": 0.943}}}, "structure": {"cell": {"a": 5.84, "b": 6.009, "c": 8.473}, "sites": [["Zn", "4e", 0, 0.25, 0.638], ["Ni", "4c", 0.25, 0.25, 0.25], ["Rh", "4a", 0, 0, 0], ["O", "8h", 0, 0.0216, 0.2332], ["O", "8i", 0.2309, 0.25, 0.003]], "relaxed_in": "r²SCAN+U (U = 2.4 eV on Ni)", "starting_structure": "a calculated one from the Alexandria database"}, "ground_state": {"method": "r²SCAN+U", "program": "our DFT code", "energy_above_hull_meV_per_atom": 6, "magnetic_order": "ferrimagnetic"}, "notes_on_the_results": {"notes": ["At Ni, Rh, O1 and O2, a coarser mesh of k-points may change the gradient by up to a quarter, or by 0.04 × 10²¹ V/m² where it is small.", "The remaining notes are on the crystal's structure and ground state.", "The electrons with a U may settle in several states, and this is the lowest that a search found in this cell.", "The crystal comes out as a metal with its U, which suits insulators: a U favours moments, and an order of charges or orbitals that would open a gap can be missed.", "The ground state leaves out spin–orbit coupling, which is strong on Rh, and can change or remove the moments, and with them the order and any gap."]}, "run_times": {"this_property": ["Our DFT code, r²SCAN+U single point with electric field gradients, 2 runs (14 atoms, spin-polarised): 33 s (576 k-points) and 71 s (1,296 k-points) on 16 vCPUs (AMD EPYC)."]}}